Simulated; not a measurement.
{"property": "binding energies and charge levels of a defect pair", "host": "3C-SiC", "formula": "SiC", "space_group": "F-43m", "defect": "B on a site of Si next to B on a site of Si", "symbol": "B_Si–B_Si", "method": "The defects' values and the gaps are calculated by DFT, and not measured. The main ones are the hybrid HSE06's, with r²SCAN's beside them where those were obtained. The program is the DFT code, a plane-wave PAW code, at 420 eV, with one mean-value k-point in each supercell. In every functional the cell is held at r²SCAN's lattice, and the host's sites and the distances between them are r²SCAN's. At each charge r²SCAN relaxed many starts in the small cell (sites, bonds made or broken, spins and random moves), and the best of those in the main cell. HSE06 then relaxed the best few at the charges that might be stable, with further starts where a carrier might settle on one atom. In the main cell the lowest states' energies add r²SCAN's change from that k-point to a 2×2×2 mesh. Charged cells have Kumagai and Oba's correction (Phys. Rev. B 89, 195205), by our own code, with the static permittivity. Band edges are the perfect crystal's in the same functional, a hybrid's from a coarse mesh plus r²SCAN's change to a fine one, and they aren't shifted to the measured gap. As a check of the size, r²SCAN's lowest structures were relaxed again in the large cell. There is no spin–orbit coupling, dispersion term or vibrational energy. Each run's spin is collinear and fixed. Open shells with no net spin were tried only on dangling bonds in a covalent crystal, or where some moments had turned over by themselves. Holes on separate anions were mostly tried only with parallel spins, so their net spin is undecided.", "known_error": "Against 60 measured levels of pairs, most of them in Si and none a deep one in an oxide, this method's HSE06 missed by 0.09 eV on average and by at most 0.42, so close levels or spins may be in the wrong order, and 14 of the 60 came out metastable or at or beyond a band's edge. Against 18 measured binding energies HSE06 missed by 0.21 eV on average and by at most 0.74, nearly always binding too strongly. Other functionals' values weren't checked against measurements. Levels in wide-gap oxides and nitrides are probably less sure, since they move with the share of exact exchange. The large cell moved about 95% of r²SCAN's levels and bindings by 0.09 eV or less, though it tends to move a layered host's further. Searching 61 defects again, with three times the random moves, found a lower state in HSE06 for 5 of them, by 0.2 to 0.5 eV, and at 7 of 183 stable charges.", "definitions": "The two parts are nearest neighbours of their kinds of site, and an interstitial lies beside its partner or on an atom beside it. A binding energy is the separate parts' energy less the pair's, so it's positive where they attract. At a fixed charge the parts share it in the cheapest way that their counted states allow, which may leave a hole (h⁺) or an electron (e⁻) to the crystal. At a given Fermi level each has its own stable charge, and electrons come and go at that level. A neutral defect is the lowest of its neutral state and its charged ones with their carriers given to the crystal, at the band's edge or self-trapped. Each charge has the lowest sites, shape and spin that were found for it, so a level may join states on unlike sites. Levels are thermodynamic. Stable charges, structures and unlabelled values are HSE06's. A level at or just beyond an edge is of a localised state, and may lie inside the real gap, above all where HSE06's is too narrow. Another functional's values are for the same charges, from its own valence band, and may lie outside its own gap. They're left out where no such state was obtained in it, or its lowest isn't counted. A state isn't counted if a carrier has over 30% of its weight spread on the far half of the atoms, so shallow, hydrogen-like levels are missing, and such a donor or acceptor shows as charged across the gap. Nor is one in which the host breaks down at an extreme charge, by joining its anions with more holes than the parts bring or by further atoms leaving their sites, though most that have a milder charge's shape do count, as do most pairs with v_O at +2. Such states weren't searched in full. A state's energy is its cell's less the perfect cell's, with its electrons exchanged at the valence band's top and no reservoir for its atoms. Its nearest atoms are in Å from its middle. An atom's moment is the spin in its share of the cell, which can be a neighbour's dangling bond's. A small v is a vacancy.", "notes_with_values_in_HSE06_unless_they_name_another_method": [], "band_gap_eV": {"HSE06": 2.23, "r2SCAN": 1.71}, "binding_energies": {"at_fixed_charge": [{"reaction": "B_Si(0) + B_Si(0) → B_Si–B_Si(0)", "binding_eV": {"HSE06": 0.9}}, {"reaction": "B_Si(-1) + B_Si(0) → B_Si–B_Si(-1)", "binding_eV": {"HSE06": 0.25}}, {"reaction": "B_Si(-1) + B_Si(-1) → B_Si–B_Si(-2)", "binding_eV": {"HSE06": -0.54, "r2SCAN": -0.53, "r2SCAN_in_the_large_cell": -0.52}}], "by_fermi_level_in_HSE06": [{"fermi_level": "the valence band's top", "reaction": "B_Si(0) + B_Si(0) → B_Si–B_Si(0)", "binding_eV": {"HSE06": 0.9}}, {"fermi_level": "mid-gap", "reaction": "B_Si(-1) + B_Si(-1) → B_Si–B_Si(-1) + e⁻", "binding_eV": {"HSE06": -0.46}}, {"fermi_level": "the conduction band's bottom", "reaction": "B_Si(-1) + B_Si(-1) → B_Si–B_Si(-2)", "binding_eV": {"HSE06": -0.54}}], "between_neutral_defects_in_HSE06": {"binding_eV": {"HSE06": 0.9}, "with_their_carriers_in_the_crystal": []}, "further_apart_in_r2SCAN": {"charge": -2, "about": "Some pairings beyond nearest neighbours, on the nearest pair's kinds of site, each relaxed once at its spin, with no search. A negative energy means that it's bound more strongly.", "pairings": [{"sites_apart_Å": 4.36, "energy_above_the_nearest_pair_eV": {"r2SCAN": -0.2}}]}}, "stable_charges_in_HSE06": [0, -1, -2], "charge_transition_levels": [{"transition": "(0/-1)", "above_valence_band_eV": {"HSE06": 1.04, "r2SCAN": 0.66, "r2SCAN_in_the_large_cell": 0.66}, "below_conduction_band_in_HSE06_eV": 1.18}, {"transition": "(-1/-2)", "above_valence_band_eV": {"HSE06": 1.2, "r2SCAN": 0.89, "r2SCAN_in_the_large_cell": 0.88}, "below_conduction_band_in_HSE06_eV": 1.03}], "parts_alone": {"B_Si": {"stable_charges_in_HSE06": [0, -1], "charge_transition_levels": [{"transition": "(0/-1)", "above_valence_band_eV": {"HSE06": 0.4}, "below_conduction_band_in_HSE06_eV": 1.83}], "levels_at_or_just_beyond_an_edge_in_HSE06": [{"transition": "(+1/0)", "above_valence_band_eV": {"HSE06": 0.01}, "below_conduction_band_in_HSE06_eV": 2.22}]}}, "states": [{"method": "HSE06, with r²SCAN's change to the finer mesh in its energy", "charge": 3, "stable_for_fermi_levels_eV": null, "net_spin_μB": 1, "structure": "One C lies 0.86 Å from a 4-fold site of Si, with 1 C at 1.30 Å and 1 B at 1.45 Å. One B lies 0.47 Å from a 4-fold site of Si, with 3 C at 1.63 to 1.64 Å. One B lies 0.63 Å from a 4-fold site of Si, with 3 C at 1.45 to 1.58 Å. A 4-fold site of C is empty, 2.09 Å from the C, 2.35 Å from the B and 2.25 Å from the B. Its largest moments, in μB, are 0.30 on C, 0.10 on B and 0.10 on C.", "energy_eV": {"HSE06": 966.769}, "of_which_Kumagai_Oba_correction_eV": 0.974}, {"method": "HSE06, with r²SCAN's change to the finer mesh in its energy", "charge": 2, "stable_for_fermi_levels_eV": null, "net_spin_μB": 0, "structure": "One C lies 0.94 Å from a 4-fold site of Si, with 1 B at 1.48 Å, 1 C at 1.48 Å and 1 Si at 2.22 Å. One B lies 0.55 Å from a 4-fold site of Si, with 3 C at 1.48 to 1.63 Å. One B lies 0.48 Å from a 4-fold site of Si, with 3 C at 1.63 Å. A 4-fold site of C is empty, 1.52 Å from the C, 2.17 Å from the B and 2.37 Å from the B.", "energy_eV": {"HSE06": 966.085}, "of_which_Kumagai_Oba_correction_eV": 0.371}, {"method": "HSE06, with r²SCAN's change to the finer mesh in its energy", "charge": 1, "stable_for_fermi_levels_eV": null, "net_spin_μB": 1, "structure": "One C lies between the sites, with 1 B at 1.52 Å, 1 C at 1.63 Å and 2 Si at 2.17 Å. One B lies 0.40 Å from a 4-fold site of Si, with 3 C at 1.52 to 1.62 Å. One B lies 0.48 Å from a 4-fold site of Si, with 3 C at 1.63 Å. A 4-fold site of C is empty, 1.15 Å from the C, 2.07 Å from the B and 2.37 Å from the B. Its largest moments, in μB, are 0.42 on C.", "energy_eV": {"HSE06": 966.077}, "of_which_Kumagai_Oba_correction_eV": 0.04}, {"method": "HSE06, with r²SCAN's change to the finer mesh in its energy", "charge": 0, "stable_for_fermi_levels_eV": [0.0, 1.04], "net_spin_μB": 0, "structure": "One B lies 0.45 Å from a 4-fold site of Si, with 3 C at 1.63 to 1.64 Å. One B lies on a 4-fold site of Si, with 4 C at 1.59 to 1.95 Å. Those two atoms are 3.39 Å apart.", "energy_eV": {"HSE06": 965.743}, "of_which_Kumagai_Oba_correction_eV": 0, "nearest_atoms": ["B -0.07 -1.20 -1.20", "B 0.07 1.20 1.20", "C 1.34 0.53 0.53", "C -0.82 -1.95 0.04", "C -0.82 0.04 -1.95", "C 1.17 -1.96 -1.96", "C -0.84 0.22 2.25", "C -0.84 2.25 0.22", "C 1.31 2.26 2.26"], "next_state_found": {"method": "HSE06", "higher_by_eV": {"HSE06": 0.66}, "net_spin_μB": 2, "structure": "One B lies 0.39 Å from a 4-fold site of Si, with 3 C at 1.64 to 1.65 Å. One B lies 0.38 Å from a 4-fold site of Si, with 3 C at 1.59 to 1.65 Å. Those two atoms are 3.50 Å apart. Its largest moments, in μB, are 0.67 on C and 0.60 on C."}}, {"method": "HSE06, with r²SCAN's change to the finer mesh in its energy", "charge": -1, "stable_for_fermi_levels_eV": [1.04, 1.2], "net_spin_μB": 1, "structure": "One B lies 0.35 Å from a 4-fold site of Si, with 3 C at 1.65 to 1.66 Å. One B lies on a 4-fold site of Si, with 4 C at 1.67 to 1.79 Å. Those two atoms are 3.38 Å apart. Its largest moments, in μB, are 0.59 on C.", "energy_eV": {"HSE06": 966.786}, "of_which_Kumagai_Oba_correction_eV": 0.248, "nearest_atoms": ["B -0.10 -1.19 -1.19", "B 0.10 1.19 1.19", "C -0.91 -2.01 -0.01", "C -0.91 -0.01 -2.01", "C 1.09 -2.01 -2.01", "C 1.20 0.30 0.30", "C -0.91 2.20 0.17", "C -0.91 0.17 2.20", "C 1.14 2.22 2.22"], "next_state_found": {"method": "HSE06, with r²SCAN's change to the finer mesh in its energy", "higher_by_eV": {"HSE06": 0.23}, "net_spin_μB": 1, "structure": "One B lies on a 4-fold site of Si, with 4 C at 1.74 to 1.84 Å. One B lies 0.43 Å from a 4-fold site of Si, with 3 C at 1.63 to 1.66 Å. Those two atoms are 2.73 Å apart. Its largest moments, in μB, are 0.62 on C."}}, {"method": "HSE06, with r²SCAN's change to the finer mesh in its energy", "charge": -2, "stable_for_fermi_levels_eV": [1.2, 2.23], "net_spin_μB": 0, "structure": "One B lies on a 4-fold site of Si, with 4 C at 1.76 to 1.80 Å. One B lies on a 4-fold site of Si, with 4 C at 1.76 to 1.80 Å. Those two atoms are 2.98 Å apart.", "energy_eV": {"HSE06": 967.981}, "of_which_Kumagai_Oba_correction_eV": 0.793, "nearest_atoms": ["B 0.00 -1.05 -1.05", "B 0.00 1.05 1.05", "C 0.94 0.00 0.00", "C -1.02 2.10 0.07", "C -1.02 -2.10 -0.07", "C -1.02 0.07 2.10", "C -1.02 -0.07 -2.10", "C 1.02 -2.10 -2.10", "C 1.02 2.10 2.10"]}], "search": {"charges_tried": [-4, -3, -2, -1, 0, 1, 2, 3, 4], "r2SCAN_relaxations_in_the_small_cell": 441, "r2SCAN_relaxations_in_the_main_cell": 44, "HSE06_relaxations": 16}, "host_crystal": {"lattice": "relaxed in r²SCAN", "primitive_cell_Å": ["2.1781 -2.1781 0.0000", "-2.1781 0.0000 -2.1781", "2.1781 2.1781 0.0000"], "atoms_Å": ["Si 0.0000 0.0000 0.0000", "C 1.0891 -1.0891 -1.0891"], "static_permittivity_in_r2SCAN_xx_yy_zz": [9.8, 9.8, 9.8], "supercells": {"small": {"atoms": 90, "nearest_image_Å": 10.2}, "main": {"atoms": 216, "nearest_image_Å": 13.1, "matrix": [[-3, 0, 3], [-3, 0, -3], [-3, -6, -3]], "k_point": [0.23, -0.23, -0.25]}, "large": {"atoms": 512, "nearest_image_Å": 17.4}}}, "run_times": ["search of many r²SCAN relaxations, four at a time, in the small cell, 11 runs (90 atoms): 397 to 1,153 s each on 16 vCPUs (AMD EPYC).", "r²SCAN relaxation, in the main cell, 46 runs: 40 to 257 s each on 8 vCPUs (AMD EPYC, Intel Xeon).", "HSE06 band edges, in the primitive cell (2 atoms): 6 s on 32 vCPUs (AMD EPYC).", "r²SCAN band edges, in the primitive cell, 2 runs (2 atoms): 4 to 17 s each on 32 vCPUs (AMD EPYC).", "HSE06 relaxation, in the main cell, 17 runs: 5 to 20 s each on one H100.", "r²SCAN single point, in the main cell on 2×2×2 k-points, 20 runs: 52 to 164 s each on 16 vCPUs (AMD EPYC).", "r²SCAN single point, in the main cell, 8 runs: 30 to 84 s each on 8 vCPUs (AMD EPYC).", "r²SCAN relaxation, in the large cell, 5 runs: 6 to 9 s each on one H100."]}